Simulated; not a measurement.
{"material": "amorphous Si₇₆Al₂₄ oxynitride with 57% N", "nominal_atomic_percent": {"Al": 9.74, "N": 33.86, "O": 25.54, "Si": 30.86}, "how_its_cells_were_made": "The learned potential PET-MAD-S 1.6 cooled 6 melts of about 100 atoms (starting temperature 3900 to 4200 K) at 86 to 93 K/ps, with its pressure corrected to DFT's, to 45% of their starting temperature, and then to 300 K in a few ps. VASP, in r²SCAN+rVV10 without spin, then relaxed each glass's atoms and volume at 0 K. Springs kept the hot anions from pairing. So fast a quench leaves more disorder than a real glass has, and the composition may really crystallise or unmix.", "cell": "Number 5 of 6. One cell's values scatter about the glass's.", "atoms_in_the_cell": {"Al": 10, "N": 34, "O": 26, "Si": 31}, "structure": {"method": "A learned potential's quench, last relaxed in r²SCAN+rVV10 by our DFT code.", "cubic_cell_side_angstrom": 10.402, "positions_angstrom": {"Al": [[7.36, 7.76, 0.05], [6.28, 10.36, 9.17], [3.16, 10.26, 0.57], [1.3, 5.81, 9.68], [8.7, 2.6, 1.71], [8.96, 4.33, 9.72], [9.37, 6.63, 1.41], [3.62, 8.9, 8.29], [3.81, 3.82, 9.05], [9.89, 9.82, 0.72]], "N": [[1.86, 2.57, 1.99], [2.79, 10.36, 9.09], [7.34, 7.72, 5.02], [2.4, 5.55, 6.29], [9.97, 5.16, 5.47], [1.05, 3.04, 6.39], [6.06, 8.01, 2.64], [0.42, 1.17, 4.08], [7.25, 10.21, 5.88], [9.94, 6.55, 3.13], [3.83, 4.4, 2.98], [4.66, 1.05, 5.7], [9.36, 9.21, 4.28], [1.3, 1.91, 8.73], [4.78, 3.94, 5.71], [2.64, 5.88, 0.59], [2.09, 0.61, 6.31], [6.88, 2.21, 1.62], [3.68, 8.71, 1.55], [4.97, 6.52, 5.9], [10.24, 10.03, 9.32], [2.81, 0.08, 3.47], [5.0, 9.05, 5.13], [3.89, 2.45, 7.83], [5.03, 6.11, 1.22], [9.74, 4.26, 8.08], [6.17, 10.32, 3.06], [6.34, 5.41, 3.8], [8.08, 1.44, 4.12], [1.34, 0.15, 1.01], [4.39, 3.42, 0.36], [7.36, 5.47, 6.78], [4.8, 5.14, 8.21], [9.52, 0.93, 6.68]], "O": [[5.18, 9.71, 7.82], [7.84, 10.12, 8.64], [3.15, 7.62, 4.05], [2.84, 2.47, 4.52], [9.01, 8.28, 0.75], [5.93, 1.57, 9.54], [0.8, 7.63, 5.47], [3.01, 8.12, 6.75], [6.25, 9.22, 0.26], [6.81, 7.09, 8.98], [5.68, 2.61, 3.84], [7.28, 4.58, 9.39], [9.27, 0.57, 1.97], [1.13, 8.54, 2.86], [9.22, 3.93, 2.81], [1.94, 4.33, 8.86], [8.46, 3.16, 5.86], [1.22, 7.01, 8.3], [3.95, 7.8, 9.54], [6.6, 2.03, 6.89], [1.27, 4.43, 3.94], [10.06, 5.71, 0.06], [4.66, 0.64, 1.09], [7.6, 6.35, 1.31], [9.23, 8.68, 7.04], [9.37, 2.92, 0.19]], "Si": [[2.67, 1.3, 7.84], [7.97, 1.59, 5.94], [9.96, 4.98, 3.75], [5.6, 10.17, 6.23], [6.66, 1.53, 3.17], [3.16, 0.92, 4.95], [6.27, 6.37, 2.34], [4.03, 7.78, 5.4], [6.51, 5.58, 8.38], [6.62, 6.23, 5.4], [5.17, 4.12, 4.04], [9.26, 10.09, 7.93], [0.78, 3.38, 8.07], [8.36, 8.9, 5.69], [2.48, 3.4, 3.24], [3.8, 7.14, 0.59], [2.73, 8.83, 3.04], [9.35, 0.43, 3.65], [0.09, 7.93, 4.0], [3.91, 4.79, 1.29], [5.05, 2.47, 6.56], [6.35, 8.88, 4.06], [4.16, 5.23, 6.63], [0.59, 1.42, 5.84], [1.53, 1.09, 2.63], [8.83, 4.52, 6.63], [1.17, 4.52, 5.63], [5.47, 9.45, 1.76], [1.16, 0.55, 9.66], [5.53, 2.14, 0.57], [1.64, 7.05, 6.76]]}}, "density": {"method": "The volume that VASP's r²SCAN+rVV10 gave after the learned potential's quench.", "known_error": "It was 4% from the measured density (root mean square) in 45 oxide glasses and dense films.", "g_per_cm3": 3.0}, "thermal_conductivity": {"method": "Calculated by the harmonic theory of Allen and Feldman, in r²SCAN+rVV10 without spin, by our plane-wave PAW DFT code. That relaxed the cell's atoms again at its volume, to 0.003 eV/Å, and found its force constants by perturbation theory, at 500 eV and Γ. They were interpolated to 4×4×4 wavevectors, with the long-ranged forces of the Born charges. A mode's diffusivity sums its couplings to the others by the heat flux, and we gave that sum's delta function a Gaussian's standard deviation of 1.7 meV, which is four spacings of the lower half of the modes. The modes have Bose–Einstein statistics, and the structure is frozen at every temperature. Anharmonicity, the long free paths of sound waves, any electrons' heat and a film's interfaces are left out.", "known_error": "It usually reads low, and it failed its check on films. For about 55 bulk oxide glasses at room temperature, it gave a median 0.8 of the measured value, and 0.65 to 1.1 for eight in ten. About a quarter of those were measured as diffusivities, which we multiplied by our own heat capacities. For 19 oxide and nitride films the median was 0.8 too, but that range was 0.5 to 1.6, and it predicted the changes between one laboratory's films no better than assuming none. In–Zn and In–Ga–Zn oxides read 0.45 to 0.75, and no oxide of Hf or Zr could be checked. Other temperatures are nearly unchecked, and the cold values can be much lower still, as Si₃N₄'s was at 100 K.", "cautions": ["Some of these results are doubtful; see the notes after them."], "at_300_k_w_per_m_k": 1.35, "along_x_y_and_z_at_300_k_w_per_m_k": [1.3, 1.32, 1.44], "by_temperature_w_per_m_k": {"100 K": 0.502, "150 K": 0.809, "200 K": 1.05, "250 K": 1.22, "300 K": 1.35, "400 K": 1.53, "500 K": 1.64, "600 K": 1.71}, "notes_on_the_results": {"cautions": ["In this cell, halving or doubling the Gaussian changes the value at 100 K by 15%."]}}, "dielectric_response": {"method": "Perturbation theory in r²SCAN+rVV10 by our DFT code, on a shifted 2×2×2 mesh, with the ions' part from the harmonic modes at Γ. One soft mode can dominate that part in a cell.", "known_error": "These weren't themselves checked against measurements. In 356 oxide cells both constants were a median 2% above those of a method in VASP, whose static constant erred by about 25% against measured oxides. That one was 1.6 to 1.8 times too high for five of nine films with much La or Zr, and only 0.4 to 0.6 of the four highest measured constants, those of Nb₂O₅, SrTa₂O₆, LaLuO₃ and a bismuth borate.", "electronic_dielectric_constant": 3.45, "static_dielectric_constant": 7.77, "mean_born_charges_e": {"Al": 2.9, "N": -2.3, "O": -1.96, "Si": 3.24}}, "run_times": ["r²SCAN+rVV10 relaxation, perturbation theory with a field and Allen–Feldman sums in our DFT code (101 atoms): 380 s on 16 vCPUs (AMD EPYC)."]}